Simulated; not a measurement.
{"title": "HF breaking the Si–Si back bond of (*Si)₂(*SiH)SiF, with H₂O as the proton's relay, on Si(100)-(2×1), with one H on each dimer atom (strained by +2%)", "sort": "cleavage of a back bond", "process": "chemical etching, by neutral molecules or atoms in a vacuum, with no ions, light or solvent", "equation": "(*Si)₂(*SiH)SiF + HF(g) + H₂O(g) → (*Si)(*SiH)SiF₂ + *SiH + H₂O(g)", "notation": "A star marks an atom that is bound to the rest of the solid, a dot a dangling bond, and (g) one molecule or atom in the gas.", "surface": "Si(100)-(2×1), with one H on each dimer atom. The slab was stretched by 2% along both directions of its plane, and its held atoms kept their heights. On the reacting Si atom, F took the place of H.", "molecules": ["HF, hydrogen fluoride", "H₂O, water"], "series": [{"series": "A molecule breaks one of a surface atom's bonds (the etchant: HF; the surface: Si(100)-(2×1), with one H on each dimer atom; the site: 1; the bond: to *Si (a back bond); the atom's end groups: F; the atom's bonds to the solid: 3; the strain, in %: 2)", "what_changes": "the proton's relay", "here": "H₂O"}, {"series": "A molecule breaks one of a surface atom's bonds (the etchant: HF; the proton's relay: H₂O; the surface: Si(100)-(2×1), with one H on each dimer atom; the site: 1; the atom's end groups: F; the atom's bonds to the solid: 3; the strain, in %: 2; the kind of bond: one to the solid)", "what_changes": "the bond", "here": "to *Si (a back bond)"}, {"series": "A molecule breaks one of a surface atom's bonds (the etchant: HF; the proton's relay: H₂O; the surface: Si(100)-(2×1), with one H on each dimer atom; the site: 1; the bond: to *Si (a back bond); the atom's end groups: F; the atom's bonds to the solid: 3)", "what_changes": "the strain, in %", "here": "2"}], "method": {"slab": "The slab was cut from the bulk crystal, with 7 atomic layers and an H-capped back. The lowest 2 layers and their H are held. For this record DFT relaxed all but the 32 held atoms of the slab's 80 (Si₅₆H₂₃F), in a periodic cell of 11.09 by 11.09 Å at 90° (1.23 nm²) that is 25 Å high. The cell's sides and the held atoms' places were set beforehand, with our DFT code, another plane-wave PAW code.", "dft": "Plane-wave PAW DFT in VASP 6.6.1, with a cutoff of 500 eV, a 2×2 mesh of k-points shifted from Γ by 0.5 and 0.5 of a step, Gaussian smearing of 0.01 eV and a dipole correction. Each gas is one molecule in a box, at the same cutoff. The PAW datasets are VASP's F_GW_new, H_GW, O_GW_new and Si, whose projectors are applied in real space on slabs. Structures were converged on r²SCAN+rVV10's own forces, to 0.03 eV/Å unless a doubt says otherwise, by our optimiser, in which a learned potential only chooses the next point. Each energy is then a single point from a fresh start, with its total moment held at a whole number. Where a closed shell on a slab had orbitals that polarise easily, or a narrow gap, a start with opposed moments was tried too, and a triplet if that won, if the gap was narrow or, in r²SCAN+rVV10, if one atom had filled and empty levels close together. A molecule with a small gap was tried at other total moments. Other methods began from r²SCAN+rVV10's moments, and on a slab kept an open shell's total. The lowest state is given, and that search can miss a lower one. The values in HSE06-D3(BJ), rev-vdW-DF2 and RPBE are such single points on r²SCAN+rVV10's structures, and not those methods' own minima or saddles. RPBE has no dispersion term, so can put a state that dispersion binds, as it does a large adsorbed molecule, far too high. Short launches in RPBE start each run, seed its spins, and print the charges of r²SCAN+rVV10's orbitals, which they then hold still. Their energies and forces, of which VASP can warn, aren't used. HSE06's exact exchange is on VASP's coarser grid (PRECFOCK = Fast), which by an estimate puts about 1% of such cases off by 0.02 to 0.05 eV, or over 10% of a small value.", "search": "Paths were searched with the potential PET-MAD (PET-MAD-S 1.6, learned from r²SCAN without spin), with D3(BJ) added. From 2 choices of reacting atoms it relaxed 159 poses with the bonds half made, tried to climb from 9 of them to saddles, and drove the bonds from 16 other starts, and found 15 paths, repeats included. 6 of the lowest paths were then tried in DFT. The record gives one that runs downhill from the gas if there is one, and otherwise the lowest, preferring those without side reactions. Each saddle has a negative curvature in DFT, and was followed down on both sides. A lower path, or another reaction altogether, may exist. Any barrier between the gas and the path's start wasn't searched for in DFT. Beside those counts, a second search from 30 new starts, with another learned potential, offered DFT two further paths. The lowest product was also sought by a second search, from new starts.", "clusters": "A value “on a cluster” is the slab's in HSE06-D3(BJ), plus the named method's less HSE06-D3(BJ)'s on H18F2OSi9, which is cut from each structure around the reacting atoms, with H on its 12 cut bonds. A gas is its own cluster. Those runs are PySCF's, all-electron and scalar-relativistic (X2C), with density fitting and no counterpoise correction. The functionals are in x2c-TZVPPall with added diffuse functions, and the VV10 and rVV10 terms are evaluated on densities that were converged without them. Whatever the cluster leaves out, such as most of a molecule's binding by dispersion, stays the hybrid's. As a test of the cut, the change from r²SCAN+rVV10 to HSE06-D3(BJ) in the reaction energy differs by 0.03 eV between cluster and slab, or 3% of that value. In six steps of deposition, ωB97M-V's values on a cluster lay a mean 0.07 eV (6%) from its values on the whole slab in our DFT code, mostly binding more, and 0.19 eV (25%) for one adsorption.", "zero_point_terms": "They are harmonic, from the vibrations of 15 atoms at and around the reacting bonds, with all the others held. DFT's are from central differences of 0.03 Å, which soften the turning of an X–H, so that a free H₂'s or HF's reads up to about 200i cm⁻¹. "}, "known_errors": ["Where 17 saddles from the same search were set against experiments, mostly for small molecules on silicon and metals, r²SCAN+rVV10's energy from the gas was off by 0.38 eV on average (70% of their mean size), and too low in 16. Against seven measured activation energies of eliminations from silanes, halodisilanes and germanes in the gas, r²SCAN+rVV10 with zero-point terms was off by 0.18 eV on average (8%), and missed our mark on the changes between like reactions (0.28 eV off, or about 100% of their mean size). On those molecules ωB97M-V (7%) and CCSD(T) (5%) met our marks. The highest step of one atom's removal didn't predict the measured activation energies of eight whole etches of Si and SiO₂, and missed our mark. Three of those, all by halogens or their atoms, had a stage for which no path to a stable product was found, and the other five were off by 0.8 eV on average (about 80%). These checks, and any counts of repeated searches, are from calculations in our DFT code, another code. The quickest 26 of 28 steps that were searched afresh in both codes had the same sort of outcome, though in one a search found only a part of the path. Their r²SCAN+rVV10 barriers and other energies differed by a mean 0.018 eV (under 2%), and by at most 0.05 eV but for two reaction energies (0.13 and 0.28 eV), whose searches probably found different products. The other 2 weren't compared.", "In a random 44 steps with a whole barrier, a harder search from another seed moved that by a mean 0.04 eV (3%), and lowered no highest saddle by over 0.05 eV, but in two it found only a barrier 0.3 or 0.5 eV (5 or 48%) higher. Of eight with a partial or stray path, it lowered one by 1.05 eV (75% of those barriers' mean). Of 11 with no barrier, it gave a saddle in one. ", "Energies are electronic ones, extrapolated to no smearing, with no zero-point, thermal or entropy terms and no spin–orbit coupling. They hold for this slab and coverage, and the slab's size wasn't varied for this case."], "doubts": ["This is the flat monohydride, whereas a wafer that was last cleaned in HF is rougher and richer in H.", "Some of these results are doubtful; see the notes after them."], "reacting_bonds": {"mechanism_searched": "The reacting Si atom gains F, and the Si atom from which it parts gains H. The proton goes by way of H₂O, which takes it and gives up one of its own.", "site_and_mechanism": "by a relay", "bonds_to_form": ["Si49–F81", "O83–H82", "Si41–H84"], "bonds_to_break": ["F81–H82", "O83–H84", "Si49–Si41"]}, "outcome": "One saddle was found on the path.", "values": [{"quantity": "barrier, for a part of the step", "definition": "The energy of the saddle less that of the adsorbed complex. The path itself starts 0.05 eV above the latter, and no barrier between those two was calculated.", "eV": {"r²SCAN+rVV10": 1.17, "HSE06-D3(BJ)": 1.27, "rev-vdW-DF2": 1.2, "RPBE": 1.53, "ωB97M-V on a cluster": 1.32}, "agreement": "The slab's 3 methods with dispersion span 0.10 eV, or 9% of r²SCAN+rVV10's value.", "zero_point_term_to_add_eV": {"r²SCAN+rVV10": -0.04}}, {"quantity": "saddle's energy from the gas, for a part of the step", "definition": "The energy of the saddle less that of the reactants apart. It's negative where the saddle lies below the gas's level.", "eV": {"r²SCAN+rVV10": 0.22, "HSE06-D3(BJ)": 0.42, "rev-vdW-DF2": 0.31, "RPBE": 1.19, "ωB97M-V on a cluster": 0.47}, "agreement": "The slab's 3 methods with dispersion agree on the sign, and span 0.20 eV, or 91% of r²SCAN+rVV10's value. RPBE, without dispersion, has the same sign as r²SCAN+rVV10.", "zero_point_term_to_add_eV": {"r²SCAN+rVV10": 0.12}}, {"quantity": "reverse barrier, for a part of the step", "definition": "The energy of the saddle less that of the path's end.", "eV": {"r²SCAN+rVV10": 1.57, "HSE06-D3(BJ)": 1.5, "rev-vdW-DF2": 1.47, "RPBE": 1.57, "ωB97M-V on a cluster": 1.79}, "agreement": "The slab's 3 methods with dispersion span 0.10 eV, or 6% of r²SCAN+rVV10's value.", "zero_point_term_to_add_eV": {"r²SCAN+rVV10": 0.04}}, {"quantity": "adsorption energy", "definition": "The energy of the adsorbed complex less that of the reactants apart. It's negative where the gas binds, before it reacts. Only places near the reacting sites were searched.", "eV": {"r²SCAN+rVV10": -0.95, "HSE06-D3(BJ)": -0.85, "rev-vdW-DF2": -0.89, "RPBE": -0.34, "ωB97M-V on a cluster": -0.85}, "agreement": "The slab's 3 methods with dispersion agree on the sign, and span 0.10 eV, or 11% of r²SCAN+rVV10's value. RPBE, without dispersion, has the same sign as r²SCAN+rVV10.", "zero_point_term_to_add_eV": {"r²SCAN+rVV10": 0.17}}, {"quantity": "reaction energy", "definition": "The energy of the products apart less that of the reactants apart. It's negative where the step releases energy. The surface after was relaxed from this path's end, and may not be in its lowest form.", "eV": {"r²SCAN+rVV10": -0.96, "HSE06-D3(BJ)": -0.74, "rev-vdW-DF2": -0.81, "RPBE": -0.43, "ωB97M-V on a cluster": -0.96}, "agreement": "The slab's 3 methods with dispersion agree on the sign, and span 0.22 eV, or 23% of r²SCAN+rVV10's value. RPBE, without dispersion, has the same sign as r²SCAN+rVV10.", "zero_point_term_to_add_eV": {"r²SCAN+rVV10": 0.03}}, {"quantity": "reaction energy before anything leaves", "definition": "The energy of the path's end less that of the reactants apart.", "eV": {"r²SCAN+rVV10": -1.35, "HSE06-D3(BJ)": -1.08, "rev-vdW-DF2": -1.16, "RPBE": -0.39, "ωB97M-V on a cluster": -1.32}, "agreement": "The slab's 3 methods with dispersion agree on the sign, and span 0.27 eV, or 20% of r²SCAN+rVV10's value. RPBE, without dispersion, has the same sign as r²SCAN+rVV10.", "zero_point_term_to_add_eV": {"r²SCAN+rVV10": 0.09}}, {"quantity": "desorption energy of what leaves", "definition": "The energy of the products apart less that of the path's end. It includes the surface's relaxation afterwards, and no barrier to it was searched for.", "eV": {"r²SCAN+rVV10": 0.39, "HSE06-D3(BJ)": 0.34, "rev-vdW-DF2": 0.36, "RPBE": -0.04, "ωB97M-V on a cluster": 0.37}, "agreement": "The slab's 3 methods with dispersion agree on the sign, and span 0.05 eV, or 13% of r²SCAN+rVV10's value. RPBE, without dispersion, has the opposite sign to r²SCAN+rVV10.", "zero_point_term_to_add_eV": {"r²SCAN+rVV10": -0.06}}], "notes": ["Where two minima follow each other on the path, the saddle between them wasn't located. They can differ in conformation or in bonding.", "A separate search over sites and conformers found no product of this equation alone that lies more than 0.05 eV below this path's.", "No rate is given, since the barrier or the vibrations that were calculated don't support one."], "states": {"about": "All of these are r²SCAN+rVV10's, unless a key names another method. An atom's number is its place in the cell, and a bonded neighbour is any atom within about 1.3 times the sum of the covalent radii, which at a saddle can be a mere contact. Energies count from the surface before the step, with any arriving gas far away. An imaginary wavenumber is from DFT's curvature along a direction that the optimiser's model gave, so its size is roughly a lower limit. Stiff vibrations are the harmonic ones above 1300 cm⁻¹, of the atoms around the reacting bonds alone. A slab's gap and edges are those of the whole thin slab at its k-points, surface states and underside included, so they aren't the material's own. Those points omit Γ, so they can overstate even the slab's gap, and serve only to compare states. Where a molecule has no bound empty level, its LUMO is a state of its box. The dipole is the whole cell's, and is positive where its positive end is on top. Bader's charges are left out where their basins were doubtful, and on a slab with covalent bonds between like atoms, where their signs can mislead. Hirshfeld's are on another scale, and are usually several times smaller. ", "in_order": [{"state": "the surface before the step", "is": "a minimum", "lengths_Å": {"Si49–Si41": 2.38}, "stiff_vibrations_per_cm": [2160, 2166], "bonded_neighbours_Å": {"Si41": "Si37 2.37, Si50 2.38, Si49 2.38, Si34 2.41", "Si49": "F80 1.62, Si48 2.38, Si41 2.38, Si52 2.42"}, "hirshfeld_charges_e": {"Si41": -0.01, "Si49": 0.18}, "gap_eV": {"r²SCAN+rVV10": 1.61, "HSE06-D3(BJ)": 2.05}, "band_edges_from_the_vacuum_eV": {"r²SCAN+rVV10": {"highest_filled": -5.61, "lowest_empty": -4.0}, "HSE06-D3(BJ)": {"highest_filled": -5.87, "lowest_empty": -3.83}}, "dipole_e_Å": -0.09}, {"state": "the first arriving gas", "is": "a molecule of HF", "lengths_Å": {"F81–H82": 0.92}, "stiff_vibrations_per_cm": [4055], "bonded_neighbours_Å": {"F81": "H82 0.92", "H82": "F81 0.92"}, "hirshfeld_charges_e": {"F81": -0.22, "H82": 0.22}, "homo_lumo_gap_eV": {"r²SCAN+rVV10": 9.72, "HSE06-D3(BJ)": 10.73}}, {"state": "the second arriving gas", "is": "a molecule of H₂O", "lengths_Å": {"O83–H84": 0.96}, "stiff_vibrations_per_cm": [1629, 3778, 3882], "bonded_neighbours_Å": {"O83": "H84 0.96, H85 0.96", "H84": "O83 0.96"}, "hirshfeld_charges_e": {"O83": -0.31, "H84": 0.15}, "homo_lumo_gap_eV": {"r²SCAN+rVV10": 7.19, "HSE06-D3(BJ)": 7.95}}, {"state": "the adsorbed complex", "is": "a minimum off the path, the lowest that was found with the gas whole, which may lie at another site", "energy_eV": -0.95, "lengths_Å": {"O83–H82": 1.53, "F81–H82": 0.97, "O83–H84": 0.97, "H84–F80": 1.86, "F81–Si46": 3.06}, "stiff_vibrations_per_cm": [1630, 2153, 2178, 2987, 3674, 3807], "bonded_neighbours_Å": {"Si46": "Si35 2.37, Si54 2.37, Si51 2.37, Si34 2.40", "F80": "Si49 1.64", "F81": "H82 0.97", "H82": "F81 0.97", "O83": "H85 0.96, H84 0.97", "H84": "O83 0.97"}, "hirshfeld_charges_e": {"Si46": 0.01, "F80": -0.18, "F81": -0.21, "H82": 0.12, "O83": -0.21, "H84": 0.14}, "gap_eV": {"r²SCAN+rVV10": 1.61, "HSE06-D3(BJ)": 2.04}, "dipole_e_Å": 0.09}, {"state": "the path's start", "is": "a minimum", "energy_eV": -0.9, "lengths_Å": {"Si49–F81": 2.79, "O83–H82": 1.52, "Si41–H84": 3.35, "F81–H82": 0.98, "O83–H84": 0.97, "Si49–Si41": 2.38}}, {"state": "intermediate 1", "is": "a minimum", "energy_eV": 0.03, "lengths_Å": {"Si49–F81": 1.78, "O83–H82": 1.09, "Si41–H84": 3.55, "F81–H82": 1.27, "O83–H84": 0.98, "Si49–Si41": 2.55}}, {"state": "the saddle", "is": "a saddle", "energy_eV": 0.22, "lengths_Å": {"Si49–F81": 1.67, "O83–H82": 1.0, "Si41–H84": 2.07, "F81–H82": 1.55, "O83–H84": 1.06, "Si49–Si41": 3.06}, "angles_deg": {"H82–F81–Si49": 128, "Si41–Si49–F81": 83, "F81–H82–O83": 146, "H84–O83–H82": 98, "O83–H84–Si41": 163, "Si49–Si41–H84": 72}, "stiff_vibrations_per_cm": [1438, 1581, 2118, 2136, 2153, 3162, 3207], "bonded_neighbours_Å": {"Si41": "Si37 2.37, Si50 2.38, Si34 2.42", "Si49": "F80 1.65, F81 1.67, Si52 2.39, Si48 2.40", "F81": "Si49 1.67", "H82": "O83 1.00", "O83": "H85 0.99, H82 1.00, H84 1.06", "H84": "O83 1.06"}, "hirshfeld_charges_e": {"Si41": -0.09, "Si49": 0.25, "F81": -0.16, "H82": 0.17, "O83": -0.08, "H84": 0.1}, "gap_eV": {"r²SCAN+rVV10": 1.33, "HSE06-D3(BJ)": 1.73}, "dipole_e_Å": 0.15}, {"state": "the path's end", "is": "a minimum", "energy_eV": -1.35, "lengths_Å": {"Si49–F81": 1.62, "O83–H82": 0.97, "Si41–H84": 1.49, "F81–H82": 1.92, "O83–H84": 2.85, "Si49–Si41": 3.63}, "stiff_vibrations_per_cm": [1609, 2146, 2150, 2168, 3711, 3837], "bonded_neighbours_Å": {"Si41": "H84 1.49, Si37 2.35, Si50 2.36, Si34 2.37", "Si49": "F80 1.62, F81 1.62, Si52 2.39, Si48 2.41", "F81": "Si49 1.62", "H82": "O83 0.97", "O83": "H85 0.96, H82 0.97", "H84": "Si41 1.49"}, "hirshfeld_charges_e": {"Si41": 0.06, "Si49": 0.32, "F81": -0.17, "H82": 0.12, "O83": -0.26, "H84": -0.09}, "gap_eV": {"r²SCAN+rVV10": 1.73, "HSE06-D3(BJ)": 2.17}, "dipole_e_Å": 0.03}, {"state": "the surface after the step", "is": "a minimum", "lengths_Å": {"Si49–F81": 1.6, "Si41–H84": 1.49, "Si49–Si41": 3.64}, "stiff_vibrations_per_cm": [2153, 2169, 2177], "bonded_neighbours_Å": {"Si41": "H84 1.49, Si37 2.35, Si50 2.36, Si34 2.37", "Si49": "F81 1.60, F80 1.62, Si52 2.39, Si48 2.42", "F81": "Si49 1.60", "H84": "Si41 1.49"}, "hirshfeld_charges_e": {"Si41": 0.06, "Si49": 0.33, "F81": -0.19, "H84": -0.09}, "gap_eV": {"r²SCAN+rVV10": 1.73, "HSE06-D3(BJ)": 2.17}, "band_edges_from_the_vacuum_eV": {"r²SCAN+rVV10": {"highest_filled": -5.75, "lowest_empty": -4.02}, "HSE06-D3(BJ)": {"highest_filled": -6.02, "lowest_empty": -3.85}}, "dipole_e_Å": -0.18}, {"state": "the leaving gas", "is": "a molecule of H₂O", "lengths_Å": {"O83–H82": 0.96}, "stiff_vibrations_per_cm": [1637, 3785, 3889], "bonded_neighbours_Å": {"H82": "O83 0.96", "O83": "H82 0.96, H85 0.96"}, "hirshfeld_charges_e": {"H82": 0.15, "O83": -0.31}, "homo_lumo_gap_eV": {"r²SCAN+rVV10": 7.19, "HSE06-D3(BJ)": 7.96}}]}, "structures": {"about": "Positions in Å of the reacting groups and the atoms that hold them, with the vacuum along +z. The minima and saddles are r²SCAN+rVV10's. The slab is periodic in its plane, so two bonded atoms may be printed a cell apart.", "the path's start": "Si34 2.76 8.31 12.44; Si37 5.55 5.53 12.15; Si41 4.24 6.83 13.63; Si48 1.48 4.07 13.67; Si49 3.36 4.98 14.82; Si50 6.08 7.78 14.80; Si52 5.06 3.26 14.80; F80 3.17 5.31 16.40; F81 1.34 6.85 15.29; H82 1.87 7.39 15.91; O83 2.75 8.28 16.77; H84 3.68 8.01 16.71; H85 2.72 9.22 16.52", "the saddle": "Si34 2.83 8.31 12.39; Si37 5.48 5.54 12.21; Si41 4.17 6.79 13.73; Si48 1.45 4.04 13.72; Si49 3.19 4.38 15.33; Si50 6.06 7.79 14.78; Si52 5.19 3.17 14.86; F80 2.70 3.18 16.35; F81 3.14 5.48 16.59; H82 2.52 6.91 16.60; O83 2.44 7.78 16.11; H84 2.86 7.48 15.18; H85 1.48 8.04 15.99", "the path's end": "Si34 2.77 8.38 12.37; Si37 5.53 5.54 12.15; Si41 4.30 6.99 13.53; Si48 1.44 3.99 13.77; Si49 3.10 4.20 15.50; Si50 6.09 7.81 14.82; Si52 5.15 3.13 14.89; F80 2.62 3.11 16.60; F81 3.15 5.49 16.47; H82 2.88 7.39 16.35; O83 2.74 8.26 15.95; H84 3.42 6.06 14.29; H85 2.92 8.90 16.65"}, "notes_on_the_results": {"doubts": ["F81–H82 parted between the path's start and intermediate 1, where no saddle was located, so the saddles given are those of other parts of the step.", "Intermediate 1 lies 0.93 eV above the path's start. No path up to it was converged, so a higher saddle may lie there."]}, "run_times": ["search for the step's paths with the learned potential PET-MAD and D3(BJ) (85 atoms): 1,394 s on 16 vCPUs (AMD EPYC).", "starts for a second search with the learned potential PET-MAD and D3(BJ) (85 atoms): 209 s on 8 vCPUs (AMD EPYC).", "searches for saddles and their ends with a learned potential, and not DFT (85 atoms): 44 s on one shared H100.", "single points on a second search's paths with the learned potential PET-MAD and D3(BJ) (85 atoms): 88 s on 4 vCPUs (AMD EPYC).", "search for the lowest product with the learned potential PET-MAD and D3(BJ), 2 runs (82 to 85 atoms): 164 to 178 s each on 16 vCPUs (AMD EPYC, Intel Xeon).", "first guesses at the step's saddles with the learned potential PET-MAD and D3(BJ) (82 atoms): 193 s on 16 vCPUs (Intel Xeon).", "relaxations with a learned potential, and not DFT (82 atoms): 37 s on one shared H100.", "checks of the proposed structures with the learned potential PET-MAD and D3(BJ) (82 atoms): 17 s on 8 vCPUs (AMD EPYC).", "single points of a molecule or a capped cluster in HSE06-D3(BJ), ωB97M-V, r²SCAN+rVV10, in a triple-zeta basis, in PySCF, 5 runs (25 to 30 atoms): 237 to 470 s each on 16 vCPUs (AMD EPYC).", "single points of a molecule or a capped cluster in HSE06-D3(BJ), ωB97M-V, r²SCAN+rVV10, in a triple-zeta basis, in PySCF, 3 runs (2 to 3 atoms): 10 to 12 s each on 8 vCPUs (AMD EPYC, Intel Xeon)."]}